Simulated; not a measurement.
{"formula": "ScMgZr", "space_group": "P4/nmm", "property": "electric field gradients and quadrupole couplings", "method": {"name": "r²SCAN", "program": "dft", "known_error": "In our tests on 74 crystals, 83 quadrupole couplings of various elements lay typically 10% from the measured ones, and within 25% four times in five, though small ones can be far off."}, "notes": ["The gradients are for atoms at rest. Vzz is the tensor's principal value of largest size. A coupling is the size of eQVzz/h, for the isotope's tabulated quadrupole moment Q (Stone, IAEA, INDC(NDS)-0833, 2021)."], "caution": "Some of these results are doubtful; see the notes after them.", "structure": {"origin_choice": 2, "cell": {"a": 3.236, "c": 13.414}, "sites": [["Sc", "2c", 0.25, 0.25, 0.2489], ["Mg", "2c", 0.25, 0.25, 0.579], ["Zr", "2c", 0.25, 0.25, 0.9144]], "relaxed_in": "r²SCAN", "starting_structure": "a calculated one from the Alexandria database"}, "values": {"sites": {"Sc": {"Vzz_1e21_V_per_m2": 0.44, "asymmetry": 0.0, "Vzz_axis": "along c", "isotope": "45Sc", "quadrupole_coupling_size_MHz": 2.32, "highest_NQR_line_MHz": 0.498}, "Mg": {"Vzz_1e21_V_per_m2": -0.04, "asymmetry": 0.0, "isotope": "25Mg", "quadrupole_coupling_size_MHz": 0.209, "highest_NQR_line_MHz": 0.063}, "Zr": {"Vzz_1e21_V_per_m2": 1.47, "asymmetry": 0.0, "isotope": "91Zr", "quadrupole_coupling_size_MHz": 6.27, "highest_NQR_line_MHz": 1.88}}}, "ground_state": {"method": "r²SCAN", "program": "dft", "energy_above_hull_meV_per_atom": 19, "magnetic_order": "none"}, "notes_on_the_results": {"notes": ["At Mg and Zr, a coarser mesh of k-points may change the gradient by up to a quarter, or by 0.04 × 10²¹ V/m² where it is small.", "The remaining notes are on the crystal's structure and ground state.", "Another structure of this formula, one from Alexandria in space group I4mm, lies 10 meV per atom below the crystal."]}, "run_times": {"this_property": ["r²SCAN single point with electric field gradients (6 atoms, 2,704 k-points): 6 s on 16 vCPUs (AMD EPYC).", "r²SCAN single point with electric field gradients (6 atoms, 1,350 k-points): 17 s on 4 vCPUs (AMD EPYC).", "Together these used 2.7 vCPU-minutes."]}}